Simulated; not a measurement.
{"title": "ClF₃ breaking its Cl–F bond, on bare Al(111)", "sort": "an etchant's dissociation", "process": "chemical etching, by neutral molecules or atoms in a vacuum, with no ions, light or solvent", "equation": "the surface + ClF₃(g) → Cl (on 1 Al) + 2 F (each on 1 Al) + F (on 2 Al)", "notation": "A star marks an atom that is bound to the rest of the solid, a dot a dangling bond, and (g) one molecule or atom in the gas.", "surface": "bare Al(111).", "molecules": ["ClF₃, chlorine trifluoride"], "series": [{"series": "A molecule breaks one of its bonds on a bare surface (the surface: bare Al(111))", "what_changes": "the etchant", "here": "ClF₃"}, {"series": "A molecule breaks one of its bonds on a bare surface (the etchant: ClF₃)", "what_changes": "the surface and its site", "here": "bare Al(111)"}], "method": {"slab": "The slab was cut from the bulk crystal, with 4 atomic layers. The lowest 2 are held at the bulk's places. For this record DFT relaxed all but the 32 held atoms of the slab's 64 (Al₆₄), in a periodic cell of 11.28 by 11.28 Å at 120° (1.10 nm²) that is 25 Å high.", "dft": "Plane-wave PAW DFT, with a cutoff of 570 eV (around which the plane waves fade out), a 3×3 mesh of k-points centred on Γ, Gaussian smearing of 0.2 eV and a dipole correction. Each gas is one molecule in a box, at the same cutoff. Structures were converged on r²SCAN+rVV10's own forces, to 0.03 eV/Å unless a doubt says otherwise, by our optimiser, in which a learned potential only chooses the next point. Each energy is then a single point with a search for lower electronic states, magnetic ones included. The values in rev-vdW-DF2 and RPBE are such single points on r²SCAN+rVV10's structures, and not those methods' own minima or saddles. RPBE has no dispersion term, so can put a state that dispersion binds, as it does a large adsorbed molecule, far too high.", "search": "Paths were searched with the potential PET-MAD (PET-MAD-S 1.6, learned from r²SCAN without spin), with D3(BJ) added. From 4 choices of reacting atoms it relaxed 80 poses with the bonds half made, tried to climb from 0 of them to saddles, and drove the bonds from 10 other starts, and found 10 paths, repeats included. The choices were of these sorts: with only F drawn to Al; with F drawn to Al and Cl to Al. One of the lowest paths was then tried in DFT. A lower path, or another reaction altogether, may exist. Any barrier between the gas and the path's start wasn't searched for in DFT. Beside those counts, a second search from 21 new starts, with another learned potential, offered DFT no further path. The lowest product was sought from poses of the whole gas, and then by 878 relaxations in another learned potential, with the fragments set down at random sites or as in like cases' products. DFT relaxed 2 of the forms that those searches gave. The times that are listed leave out those searches' runs on the potentials.", "zero_point_terms": "They are harmonic, from the vibrations of 5 atoms at and around the reacting bonds, with all the others held.", "warnings": "The optimiser's points go through the program's interface for dynamics, which can warn of a trajectory's energy whenever the search jumps to an unrelated structure. A real change of electronic state at a given structure shows against its single point, and is then listed as a doubt."}, "known_errors": ["This sort of step hasn't been checked against measurements. Where 17 saddles from the same search were set against experiments, mostly for small molecules on silicon and metals, r²SCAN+rVV10's energy from the gas was off by 0.38 eV on average (70% of their mean size), and too low in 16. In a related check of 14 measured bonds of H, O, Cl and I atoms to metals, r²SCAN+rVV10 overbound by a mean 12% (28% in the four with a halogen), where RPBE erred by 5%.", "In a random 44 steps with a whole barrier, a harder search from another seed moved that by a mean 0.04 eV (3%), and lowered no highest saddle by over 0.05 eV, but in two it found only a barrier 0.3 or 0.5 eV (5 or 48%) higher. Of eight with a partial or stray path, it lowered one by 1.05 eV (75% of those barriers' mean). Of 11 with no barrier, it gave a saddle in one. ", "Energies are electronic ones, extrapolated to no smearing, with no zero-point, thermal or entropy terms and no spin–orbit coupling. They hold for this slab and coverage, and the slab's size wasn't varied for this case."], "doubts": ["Some of these results are doubtful; see the notes after them."], "reacting_bonds": {"mechanism_searched": "One Cl–F bond parts. The halves were drawn towards open atoms of the surface, but are free to end anywhere, or to part further.", "site_and_mechanism": "with only F drawn to Al", "bonds_to_break": ["F67–Cl65"], "pairs_that_the_search_drew_together": ["Al49–F67"]}, "outcome": "No barrier was found along this path. DFT followed it downhill to the reacted state. It starts 2.69 eV below the reactants apart, with the gas's nearest atom 1.9 Å from one of the surface's. The lowest product found with the same fragments as the path's end is Cl (on 1 Al) + 3 F (each on 2 Al). A separate search gave no usable product with just one of the gas's bonds parted.", "values": [{"quantity": "barrier from the path's start to its end", "definition": "No saddle was found, in r²SCAN+rVV10. The other methods didn't test that.", "eV": {"r²SCAN+rVV10": 0.0}}, {"quantity": "reaction energy", "definition": "The energy of the path's end less that of the reactants apart. It's negative where the step releases energy. The product is the minimum in which this path ends, and may not be the lowest.", "eV": {"r²SCAN+rVV10": -12.34, "rev-vdW-DF2": -11.75, "RPBE": -10.86}, "agreement": "The slab's 2 methods with dispersion agree on the sign, and span 0.59 eV, or 5% of r²SCAN+rVV10's value. RPBE, without dispersion, has the same sign as r²SCAN+rVV10.", "zero_point_term_to_add_eV": {"r²SCAN+rVV10": -0.02}}, {"quantity": "reaction energy to the lowest product found", "definition": "The energy of splitting into the same fragments, to the lowest product of a separate search over sites and conformers, which a learned potential proposed and DFT relaxed. No path to that product was calculated. This case's series take this value. In it Cl65 is bonded to Al50; F66 is bonded to Al63 and Al51; F67 is bonded to Al63 and Al64; F68 is bonded to Al63 and Al58.", "eV": {"r²SCAN+rVV10": -12.94, "rev-vdW-DF2": -12.26, "RPBE": -11.24}, "agreement": "The slab's 2 methods with dispersion agree on the sign, and span 0.68 eV, or 5% of r²SCAN+rVV10's value. RPBE, without dispersion, has the same sign as r²SCAN+rVV10."}], "states": {"about": "All of these are r²SCAN+rVV10's, unless a key names another method. An atom's number is its place in the cell, and a bonded neighbour is any atom within about 1.3 times the sum of the covalent radii, which at a saddle can be a mere contact. Energies count from the surface before the step, with any arriving gas far away. Bader's charges are left out where their basins were doubtful, and on a slab with covalent bonds between like atoms, where their signs can mislead. Löwdin's are on another scale, and are too positive by the electrons that their orbitals miss, as their mean shows. Where a molecule has no bound empty level, its LUMO is a state of its box. The dipole is the whole cell's, and is positive where its positive end is on top.", "in_order": [{"state": "the surface before the step", "is": "a minimum", "bonded_neighbours_Å": {"Al49": "9 Al at 2.82 to 2.83"}, "loewdin_charges_e": {"Al49": 0.05, "mean of all atoms": 0.05}, "work_function_eV": 4.14, "dipole_e_Å": 0.0}, {"state": "the arriving gas", "is": "a molecule of ClF₃", "lengths_Å": {"F67–Cl65": 1.61}, "bonded_neighbours_Å": {"Cl65": "F67 1.61, F66 1.71, F68 1.71", "F67": "Cl65 1.61"}, "bader_charges_e": {"Cl65": 1.31, "F67": -0.37}, "loewdin_charges_e": {"Cl65": 1.3, "F67": -0.25, "mean of all atoms": 0.07}, "homo_lumo_gap_eV": {"r²SCAN+rVV10": 3.45}}, {"state": "the path's start", "is": "no minimum, but the point from which DFT's free relaxation began, as the potential's search placed it", "energy_eV": -2.69, "lengths_Å": {"F67–Cl65": 2.59, "Al49–F67": 1.9}, "other_bonds_since_the_reactants": "Al33–Al49, Al36–Al49 and Al37–Al49 parted"}, {"state": "the path's end", "is": "a minimum", "energy_eV": -12.34, "lengths_Å": {"F67–Cl65": 3.45, "Al49–F67": 1.68}, "bonded_neighbours_Å": {"Al49": "F67 1.68, 9 Al at 2.82 to 3.00", "Cl65": "Al54 2.18", "F67": "Al49 1.68"}, "loewdin_charges_e": {"Al49": 0.51, "Cl65": -0.26, "F67": -0.52, "mean of all atoms": 0.05}, "work_function_eV": 5.2, "dipole_e_Å": -0.68, "other_bonds_since_the_reactants": "Al50–F66, Al54–Cl65, Al58–F68 and Al63–F68 formed, and Cl65–F66 and Cl65–F68 parted"}]}, "structures": {"about": "Positions in Å of the reacting groups and the atoms that hold them, with the vacuum along +z. The minima and saddles are r²SCAN+rVV10's. The slab is periodic in its plane, so two bonded atoms may be printed a cell apart.", "the path's start": "Al49 0.02 6.36 14.48; Al50 -1.37 8.85 13.05; Al54 1.37 8.85 13.02; Al58 4.22 8.93 12.91; Al63 5.64 11.37 12.91; Cl65 -0.43 8.25 17.13; F66 -2.18 7.92 16.64; F67 0.23 5.89 16.30; F68 1.20 8.30 17.94", "the path's end": "Al49 0.03 6.47 13.17; Al50 -1.40 8.98 13.16; Al54 1.46 9.00 13.13; Al58 4.29 8.91 12.95; Al63 5.68 11.41 12.92; Cl65 1.87 9.15 15.27; F66 -1.57 9.00 14.83; F67 -0.02 6.30 14.84; F68 4.80 10.28 14.14"}, "notes_on_the_results": {"doubts": ["By the path's end, Cl65–F66 and Cl65–F68 parted too. The search didn't ask for that, and the energies include it."]}, "run_times": ["search for the step's paths with the learned potential PET-MAD and D3(BJ) (68 atoms): 443 s on 16 vCPUs (AMD EPYC).", "starts for a second search with the learned potential PET-MAD and D3(BJ) (68 atoms): 419 s on 8 vCPUs (AMD EPYC).", "searches for saddles and their ends with a learned potential, and not DFT (68 atoms): 11 s on one shared H100.", "r²SCAN+rVV10 relaxation, with the learned potential PET-MAD choosing the steps, 3 runs (64 to 68 atoms): 68 to 129 s each on 16 vCPUs (AMD EPYC 9755, Intel Xeon 6975P-C).", "r²SCAN+rVV10 single point, with a search for lower electronic states, 7 runs (64 to 68 atoms): 129 to 526 s each on 16 vCPUs (AMD EPYC, AMD EPYC 9755, AMD EPYC 9R45, Intel Xeon).", "r²SCAN+rVV10 relaxation of a molecule in the DFT code, with the learned potential PET-MAD choosing the steps (4 atoms): 16 s on 8 vCPUs (AMD EPYC).", "r²SCAN+rVV10 single point of a molecule in the DFT code, with a search for lower electronic states (4 atoms): 16 s on 8 vCPUs (AMD EPYC).", "r²SCAN+rVV10 search for saddles and their ends in the DFT code, with the learned potential PET-MAD choosing the steps, 2 runs (68 atoms): 666 to 2,598 s each on 16 vCPUs (AMD EPYC, Intel Xeon).", "rev-vdW-DF2 single point, with a search for lower electronic states, 3 runs (64 to 68 atoms): 99 to 146 s each on 16 vCPUs (AMD EPYC, Intel Xeon, Intel Xeon 6975P-C).", "RPBE single point, with a search for lower electronic states, 3 runs (64 to 68 atoms): 70 to 159 s each on 16 vCPUs (AMD EPYC, Intel Xeon, Intel Xeon 6975P-C).", "rev-vdW-DF2 single point of a molecule in the DFT code, with a search for lower electronic states (4 atoms): 15 s on 8 vCPUs (AMD EPYC).", "RPBE single point of a molecule in the DFT code, with a search for lower electronic states (4 atoms): 6 s on 8 vCPUs (AMD EPYC).", "r²SCAN+rVV10 force constants by finite differences in the DFT code, 2 runs (64 to 68 atoms): 56 to 621 s each on 16 vCPUs (AMD EPYC, Intel Xeon).", "r²SCAN+rVV10 force constants by finite differences in the DFT code (4 atoms): 137 s on 8 vCPUs (Intel Xeon)."]}